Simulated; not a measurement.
{"formula": "BaYFe4O7", "space_group": "P2_1", "property": "band gap", "method": {"name": "HSE06, without phonons or spin–orbit coupling", "program": "dft", "known_error": "In our tests on 44 magnetic insulators of 3d metals, HSE06 missed the measured gap, mostly an edge of absorption, by 0.7 eV on average, and was usually too wide."}, "notes": ["The least direct gap is taken within one spin.", "HSE06's band edges were sought on its k-mesh, at points where the ground state's bands lie at or near their edges, and where its own levels pointed to a narrower gap. So a place that symmetry doesn't fix is usually taken from those bands, and is only rough.", "Coordinates of k are in the reciprocal axes of the conventional cell.", "The remaining notes are on the crystal's structure and ground state.", "r²SCAN+U can choose the wrong magnetic order, or give one to a crystal that really has none.", "With a U, an order of the d orbitals can distort a crystal far more than it really does."], "caution": "The crystal's structure or ground state is in some doubt; see the notes after the results.", "values": {"band_gap_eV": 2.31, "gap_type": "between opposite spins", "valence_top_at": "near k = (0.4, 0, 0.27)", "conduction_bottom_at": "zone-boundary point k = (0.5, 0, 0)", "least_direct_gap_eV": 2.34, "least_direct_gap_at": "Γ", "sizes_of_the_largest_moments_within_atomic_spheres_μB": {"Fe": 3.75, "O": 0.2}}, "structure": {"cell": {"a": 6.266, "b": 9.175, "c": 6.293, "beta": 91}, "sites": [["Ba", "2a", 0.231, 0, 0.2657], ["Y", "2a", 0.2461, 0.2522, 0.7521], ["Fe", "2a", 0.0088, 0.8739, 0.768], ["Fe", "2a", 0.2433, 0.6263, 0.4941], ["Fe", "2a", 0.2835, 0.63, 0.9729], ["Fe", "2a", 0.4971, 0.87, 0.7302], ["O", "2a", 0.029, 0.2422, 0.4579], ["O", "2a", 0.0482, 0.7785, 0.0344], ["O", "2a", 0.219, 0.4961, 0.74], ["O", "2a", 0.2377, 0.495, 0.2322], ["O", "2a", 0.2441, 1, 0.7195], ["O", "2a", 0.4381, 0.2194, 0.0564], ["O", "2a", 0.4573, 0.776, 0.4374]], "relaxed_in": "r²SCAN+U (U = 2.5 eV on Fe)", "starting_structure": "a calculated one from the Materials Project"}, "ground_state": {"method": "r²SCAN+U", "program": "dft", "energy_above_hull_meV_per_atom": 39, "band_gap_eV": 1.68, "magnetic_order": "ferrimagnetic"}, "notes_on_the_results": {"notes": ["The valence top is in the majority spin, and the conduction bottom in the other.", "At their nearest, the two edges' k-points lie 0.28 Å⁻¹ apart.", "The remaining notes are on the crystal's structure and ground state.", "The crystal's relaxation began in space group F-43m with 13 atoms in the primitive cell, and didn't keep that symmetry.", "The lowest calculated mixture of competing phases rests on the fitted energy of Fe, with which that metal's compounds are usually off by 0.1 eV for each of its atoms, and seldom by over 0.3. Alloys and other metal-rich compounds of Fe are left out in r²SCAN+U, and one of them might lower the mixture."]}, "run_times": {"this_property": ["HSE06 single point with band energies (26 atoms, 24 k-points, bands at 5 k-points, spin-polarised): 3.1 min on 16 vCPUs (AMD EPYC)."]}}